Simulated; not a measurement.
{"formula": "La3Zn3Ge2SbO14", "space_group": "P321", "property": "surface energy and band edges", "of": {"face": "(1 0 -1 0)", "termination": "O, with La at 0.78 Å beneath it as cut"}, "method": {"name": "r²SCAN on a slab, with HSE06 for the band edges that are marked so", "program": "dft", "known_error": "In our tests on ten faces, ionisation energies were on average 0.4 eV off in HSE06 and 0.8 in r²SCAN, and up to 1.1 and 1.7 too low (MgO), and seven faces' affinities 0.3 and 0.4 eV off on average, and up to 0.9 and 1.2; the surface energy is untested."}, "notes": ["The cut isn't flat, but goes round some atoms.", "The cut breaks 13.8 La–O (2.45 to 2.94 Å) and 4.6 Zn–O (2.00 Å) bonds per nm², for the two new faces together.", "The slab is bare and stoichiometric. A learned potential (PET-OMat) chose its cut and starting positions, from which r²SCAN relaxed it, with its middle held. A reconstruction may have been missed.", "The values leave out spin–orbit coupling.", "The remaining notes are on the crystal's structure and ground state.", "The gap in r²SCAN is typically 20 to 30% too narrow, by our tests."], "caution": "Some of these results are doubtful; see the notes after them.", "structure": {"cell": {"a": 8.328, "c": 5.238}, "sites": [["La", "3e", 0.4213, 0, 0], ["Zn", "3f", 0.7633, 0, 0.5], ["Ge", "2d", "1/3", "2/3", 0.5502], ["Sb", "1a", 0, 0, 0], ["O", "2d", "1/3", "2/3", 0.2169], ["O", "6g", 0.0837, 0.2238, 0.2192], ["O", "6g", 0.1516, 0.6811, 0.6994]], "relaxed_in": "r²SCAN", "starting_structure": "a measured one from the Crystallography Open Database", "slab": {"atoms": 69, "thickness_A": 21.6, "surface_cell": {"a": 5.24, "b": 8.33, "gamma": 90.0}}}, "values": {"surface_energy_J_per_m2": 0.83, "ionisation_energy_eV": 6.09, "electron_affinity_eV": 2.53, "ionisation_energy_hse06_eV": 6.96, "electron_affinity_hse06_eV": 2.19, "gap_at_face_eV": 3.55, "tensile_surface_stress_averaged_over_directions_N_per_m": -0.4, "outer_atoms_move_out_from_slab_middle_A": {"O": -0.11}}, "ground_state": {"method": "r²SCAN", "program": "dft", "energy_above_hull_meV_per_atom": 3, "magnetic_order": "none"}, "notes_on_the_results": {"notes": ["The surface stress isn't converged with thickness: a thinner slab gives -0.6 N/m.", "The remaining notes are on the crystal's structure and ground state.", "The crystal's relaxation began in space group C2 with 23 atoms in the primitive cell, and ended within 0.03 Å of the higher symmetry of space group P321."]}, "run_times": {"this_property": ["The learned potential PET-OMat, first guess at the structure, which DFT may not use (23 atoms): 10 s on 4 vCPUs (Intel Xeon).", "The learned potential PET-OMat, screening and relaxations of candidate slabs, 5 runs (at most 128 atoms): from 1.9 min (1 face) to 9.6 min (13 faces) on 16 vCPUs, summing to 21 min.", "r²SCAN relaxation in a fixed cell, 4 runs (cell with vacuum): from 38 s (46 atoms, 8 k-points, 7 steps) to 1.9 min (115 atoms, 4 k-points, 9 steps) on 16 vCPUs (AMD EPYC), summing to 4.3 min.", "r²SCAN single point, 20 runs: from 15 s (46 atoms, 6 k-points, cell with vacuum) to 13 min (138 atoms, 35 k-points, cell with vacuum) on 16 vCPUs, summing to 64 min.", "r²SCAN single point, 5 runs (23 atoms): from 25 s (54 k-points) to 47 s (72 k-points) on 4 vCPUs (AMD EPYC), summing to 3.1 min.", "r²SCAN single point with band energies, 2 runs (cell with vacuum): 96 s (69 atoms, 12 k-points, bands at 29 k-points) and 5.1 min (115 atoms, 9 k-points, bands at 17 k-points) on 16 vCPUs (AMD EPYC).", "r²SCAN single point with band energies, 2 runs (23 atoms, bands at 1 k-point): 18 s (32 k-points) and 20 s (30 k-points) on 4 vCPUs (AMD EPYC).", "HSE06 single point with band energies (23 atoms, 32 k-points, bands at 3 k-points): 63 s on 16 vCPUs (AMD EPYC).", "HSE06 single point, 2 runs (cell with vacuum): 74 s (46 atoms, 6 k-points) and 1.8 min (69 atoms, 4 k-points) on 16 vCPUs (AMD EPYC).", "Together these used 27 vCPU-hours.", "These runs were for 7 cuts of its faces together."]}}